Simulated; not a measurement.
{"formula": "BaZn3ScGaO7", "space_group": "P6_3mc", "property": "phonon spectrum", "method": {"name": "harmonic phonons by finite displacements in r²SCAN", "program": "Our DFT code for the forces and phonopy 4.13 for the interpolation, with our own scripts for the force constants and sums", "known_error": "In our tests of r²SCAN, 11 of 136 crystals with a measured structure had an imaginary mode, and in 7 crystals whose lowest mode was at 20i to 73i cm⁻¹, VASP's lay within 9 cm⁻¹ of it."}, "notes": ["The force constants are from frozen waves at 4 distinct wavevectors, on a superlattice that is at least 12 Å across.", "The LO–TO splitting is from Born charges and ε∞ found by perturbation theory in our DFT code with r²SCAN.", "The zone's boundary is listed only where a wave doubles the cell.", "The dispersion's lines are in the reciprocal axes of the conventional cell, and run from Γ up to the wave that doubles the primitive cell. A point with * is interpolated, which is least sure for the lowest branches, and can make a real mode imaginary. At ζ = 0 the longitudinal modes have their shift for that direction. A mode with * that lies below the lowest calculated one may be the interpolation's own error.", "A negative frequency is an imaginary one.", "The remaining notes are on the crystal's structure and ground state.", "The gap in r²SCAN is typically 20 to 30% too narrow, by our tests."], "caution": "Some of these results are doubtful; see the notes after them.", "values": {"has_imaginary_modes": true, "most_imaginary_frequency_cm-1": -61, "most_imaginary_at": "M", "highest_frequency_cm-1": 694, "optical_frequencies_at_gamma_cm-1": [21, 21, 27, 27, 37, 52, 58, 58, 63, 63, 74, 89, 89, 104, 109, 118, 118, 131, 131, 134, 139, 155, 155, 159, 159, 186, 187, 190, 190, 195, 195, 236, 237, 269, 269, 269, 279, 279, 290, 306, 306, 313, 313, 314, 343, 448, 448, 456, 456, 462, 464, 464, 469, 469, 515, 515, 520, 520, 522, 522, 545, 561, 561, 581, 581, 598, 598, 599, 611, 615, 615, 654, 659, 667, 694], "frequencies_at_zone_boundary_cm-1": {"M": [-61, 44, 45, 51, 53, 66, 74, 75, 79, 87, 101, 104, 105, 109, 117, 119, 129, 134, 135, 141, 144, 148, 163, 165, 166, 168, 174, 175, 177, 179, 198, 198, 205, 210, 215, 217, 242, 243, 249, 256, 265, 277, 305, 312, 313, 314, 349, 373, 449, 451, 460, 462, 465, 469, 471, 476, 513, 515, 516, 520, 537, 540, 557, 559, 566, 567, 576, 579, 598, 604, 607, 625, 626, 633, 655, 662, 679, 680], "A": [25, 25, 25, 25, 56, 56, 56, 56, 69, 69, 73, 73, 73, 73, 76, 76, 113, 113, 128, 128, 128, 128, 128, 128, 145, 145, 145, 145, 172, 172, 201, 201, 201, 201, 265, 265, 271, 271, 271, 271, 283, 283, 310, 310, 310, 310, 336, 336, 454, 454, 454, 454, 465, 465, 465, 465, 515, 515, 521, 521, 521, 521, 559, 559, 569, 569, 569, 569, 609, 609, 609, 609, 610, 610, 663, 663, 690, 690], "L": [28, 28, 44, 44, 54, 54, 75, 75, 84, 84, 85, 85, 108, 108, 114, 114, 127, 127, 153, 153, 156, 156, 160, 160, 166, 166, 166, 166, 188, 188, 202, 202, 205, 205, 209, 209, 244, 244, 246, 246, 272, 272, 312, 312, 314, 314, 360, 360, 455, 455, 455, 455, 469, 469, 472, 472, 514, 514, 519, 519, 538, 538, 565, 565, 567, 567, 570, 570, 602, 602, 615, 615, 630, 630, 660, 660, 679, 679]}, "dispersion_cm-1": {"(ζ, 0, 0)": {"ζ = 0": [0, 0, 0, 21, 23, 27, 27, 37, 52, 58, 58, 63, 74, 89, 89, 90, 104, 109, 118, 118, 131, 134, 136, 139, 155, 155, 159, 159, 186, 187, 190, 190, 195, 197, 236, 237, 269, 269, 279, 279, 290, 296, 306, 313, 313, 314, 334, 343, 448, 448, 456, 462, 464, 464, 469, 469, 501, 515, 515, 520, 520, 522, 545, 554, 561, 561, 581, 592, 598, 599, 611, 615, 615, 654, 659, 667, 669, 694], "ζ = 1/4*": [-50, 33, 39, 50, 55, 57, 60, 60, 66, 73, 84, 90, 96, 97, 107, 111, 112, 125, 131, 134, 137, 138, 141, 149, 152, 155, 165, 168, 173, 181, 186, 195, 199, 204, 231, 233, 254, 263, 266, 271, 275, 287, 303, 309, 314, 316, 341, 363, 449, 450, 459, 461, 466, 467, 470, 472, 507, 514, 517, 517, 526, 528, 555, 560, 560, 562, 580, 586, 596, 604, 611, 611, 621, 647, 658, 665, 673, 688], "ζ = 1/2": [-61, 44, 45, 51, 53, 66, 74, 75, 79, 87, 101, 104, 105, 109, 117, 119, 129, 134, 135, 141, 144, 148, 163, 165, 166, 168, 174, 175, 177, 179, 198, 198, 205, 210, 215, 217, 242, 243, 249, 256, 265, 277, 305, 312, 313, 314, 349, 373, 449, 451, 460, 462, 465, 469, 471, 476, 513, 515, 516, 520, 537, 540, 557, 559, 566, 567, 576, 579, 598, 604, 607, 625, 626, 633, 655, 662, 679, 680]}, "(ζ, ζ, 0)": {"ζ = 0": [0, 0, 0, 21, 23, 27, 27, 37, 52, 58, 58, 63, 74, 89, 89, 90, 104, 109, 118, 118, 131, 134, 136, 139, 155, 155, 159, 159, 186, 187, 190, 190, 195, 197, 236, 237, 269, 269, 279, 279, 290, 296, 306, 313, 313, 314, 334, 343, 448, 448, 456, 462, 464, 464, 469, 469, 501, 515, 515, 520, 520, 522, 545, 554, 561, 561, 581, 592, 598, 599, 611, 615, 615, 654, 659, 667, 669, 694], "ζ = 1/3*": [-63, 46, 46, 61, 64, 64, 64, 91, 102, 102, 107, 107, 119, 119, 120, 121, 132, 132, 134, 141, 141, 154, 157, 157, 164, 170, 170, 174, 187, 187, 192, 192, 208, 209, 209, 217, 238, 238, 262, 262, 264, 267, 302, 305, 310, 310, 365, 365, 451, 451, 460, 460, 468, 474, 485, 485, 492, 492, 527, 532, 550, 550, 557, 557, 558, 570, 570, 579, 597, 597, 614, 626, 627, 627, 654, 663, 678, 678], "ζ = 1/2": [-61, 44, 45, 51, 53, 66, 74, 75, 79, 87, 101, 104, 105, 109, 117, 119, 129, 134, 135, 141, 144, 148, 163, 165, 166, 168, 174, 175, 177, 179, 198, 198, 205, 210, 215, 217, 242, 243, 249, 256, 265, 277, 305, 312, 313, 314, 349, 373, 449, 451, 460, 462, 465, 469, 471, 476, 513, 515, 516, 520, 537, 540, 557, 559, 566, 567, 576, 579, 598, 604, 607, 625, 626, 633, 655, 662, 679, 680]}, "(0, 0, ζ)": {"ζ = 0": [0, 0, 0, 21, 21, 27, 27, 37, 58, 58, 63, 63, 74, 89, 89, 94, 104, 109, 118, 118, 131, 131, 134, 139, 155, 155, 159, 159, 187, 190, 190, 192, 195, 195, 236, 262, 269, 269, 279, 279, 286, 290, 306, 306, 313, 313, 331, 343, 448, 448, 456, 456, 464, 464, 469, 469, 515, 515, 520, 520, 522, 522, 545, 561, 561, 574, 581, 581, 598, 598, 610, 611, 615, 615, 658, 667, 686, 694], "ζ = 1/4*": [17, 17, 27, 27, 39, 39, 48, 50, 59, 59, 64, 64, 76, 85, 85, 90, 95, 120, 121, 121, 131, 131, 132, 139, 150, 150, 152, 152, 171, 185, 196, 196, 198, 198, 250, 265, 269, 269, 276, 276, 285, 288, 307, 307, 312, 312, 332, 341, 450, 450, 456, 456, 464, 464, 468, 468, 515, 515, 520, 520, 521, 521, 549, 563, 563, 569, 576, 576, 602, 602, 610, 611, 613, 613, 660, 666, 688, 693], "ζ = 1/2": [25, 25, 25, 25, 56, 56, 56, 56, 69, 69, 73, 73, 73, 73, 76, 76, 113, 113, 128, 128, 128, 128, 128, 128, 145, 145, 145, 145, 172, 172, 201, 201, 201, 201, 265, 265, 271, 271, 271, 271, 283, 283, 310, 310, 310, 310, 336, 336, 454, 454, 454, 454, 465, 465, 465, 465, 515, 515, 521, 521, 521, 521, 559, 559, 569, 569, 569, 569, 609, 609, 609, 609, 610, 610, 663, 663, 690, 690]}}, "density_of_states": {"bin_width_cm-1": 40, "percent_of_modes": [1, 10, 9, 11, 9, 5, 7, 6, 2, 1, 0, 10, 4, 6, 7, 7, 4, 1], "percent_imaginary": 1.0}, "mean_frequency_cm-1": null, "zero_point_energy_meV_per_atom": null, "vibrational_entropy_J_per_K_mol_atoms": null, "isochoric_heat_capacity_J_per_K_mol_atoms": null}, "structure": {"cell": {"a": 6.202, "c": 10.073}, "sites": [["Ba", "2b", "1/3", "2/3", 0], ["Zn", "6c", 0.1728, 0.8272, 0.3207], ["Sc", "2b", "1/3", "2/3", 0.6404], ["Ga", "2a", 0, 0, 0.0717], ["O", "2a", 0, 0, 0.2556], ["O", "6c", 0.1643, 0.8357, 0.5156], ["O", "6c", 0.4916, 0.5084, 0.757]], "relaxed_in": "r²SCAN", "starting_structure": "a calculated one from the Materials Project"}, "ground_state": {"method": "r²SCAN", "program": "our DFT code", "energy_above_hull_meV_per_atom": 0, "magnetic_order": "none"}, "notes_on_the_results": {"notes": ["There are imaginary modes at 1 of the 4 wavevectors that were calculated. The lowest calculated mode is 61i cm⁻¹ at M. It has 98% of its kinetic energy on O. O moves furthest. So the crystal would distort at 0 K, unless zero-point motion prevents it. Heat can make such a structure stable, which harmonic phonons can't show.", "The optical frequencies at Γ are without the shift of the longitudinal modes, which takes none above the highest.", "The sums over the modes don't count as values, since they need every mode to be real. With every imaginary mode, which is 1.0% of all, taken as a real one of the same size, the sums over the zone give a mean frequency of 317 cm⁻¹, a zero-point energy of 58.9 meV per atom, and at 298 K an entropy of 24.3 and a heat capacity of 19.8 J/(K·mol of atoms). The lowest gap in the spectrum runs from 296 to 302 cm⁻¹."]}, "run_times": {"this_property": ["Our DFT code, r²SCAN single point (26 atoms, 144 k-points): 48 s on 4 vCPUs (AMD EPYC).", "Our DFT code, r²SCAN single point, 76 runs: from 22 s (26 atoms, 144 k-points) to 2.0 min (52 atoms, 72 k-points) on 16 vCPUs, summing to 89 min.", "Our DFT code, r²SCAN DFPT permittivity and Born charges with their ground state (26 atoms, 75 k-points, further k-points of its own for the field's response): 32 s on 16 vCPUs (AMD EPYC).", "phonopy, phonon spectrum and thermal properties from given force constants (26 atoms): 4 s on 4 vCPUs (AMD EPYC).", "phonopy, phonon density of states from given force constants (26 atoms): 3 s on 4 vCPUs (AMD EPYC).", "phonopy, phonon dispersion from given force constants (26 atoms): 2 s on 4 vCPUs (AMD EPYC).", "Together these used 24 vCPU-hours."]}}